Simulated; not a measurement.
{"formula": "La2O(CN2)2", "space_group": "C2/c", "property": "quasiparticle band gap", "method": {"name": "G₀W₀ from r²SCAN with the DFT code's correction for the incomplete basis and the self-energy's off-diagonal terms, without phonons or spin–orbit coupling, but for the values that name the coupling", "program": "The DFT code, with the basis correction and the off-diagonal terms from", "known_error": "In our tests on 3 compounds of La or Th, G₀W₀ from r²SCAN with the basis correction and the off-diagonal terms missed 3 measured band gaps by 0.4 eV on average (by 7% in the median) and by 0.6 at worst, and was always too wide. Spin–orbit coupling was included in those tests."}, "notes": ["For the gap with spin–orbit coupling, each band edge is moved as the coupling moves it in r²SCAN.", "Excitons absorb light below this gap: by some tens of meV in a covalent semiconductor, by up to several tenths of an eV in an oxide, and by 1 to 4 eV where molecular ions or separate groups, such as NO₂⁻ or VO₄³⁻, hold them.", "Coordinates of k are in the reciprocal axes of the conventional cell."], "values": {"band_gap_eV": 5.24, "gap_type": "indirect", "valence_top_at": "zone-boundary point k = (0.5, 0.5, −0.5)", "conduction_bottom_at": "near k = (0.17, 0, −0.33)", "least_direct_gap_eV": 5.47, "least_direct_gap_at": "near k = (0.36, 0, −0.43)", "numerical_error_eV": 0.28, "quasiparticle_weight_at_valence_top": 0.78, "quasiparticle_weight_at_conduction_bottom": 0.81, "gap_between_the_same_states_in_r²SCAN_eV": 3.7, "gap_between_the_same_states_with_bare_exchange_eV": 12.5, "band_gap_with_spin_orbit_eV": 5.23, "least_direct_gap_with_spin_orbit_eV": 5.47}, "structure": {"cell": {"a": 13.54, "b": 6.262, "c": 6.108, "beta": 104.76}, "sites": [["La", "8f", 0.1006, 0.2146, 0.0754], ["C", "8f", 0.1526, 0.2736, 0.6116], ["O", "4e", 0, 0.9741, 0.25], ["N", "8f", 0.0922, 0.3823, 0.4705], ["N", "8f", 0.2084, 0.1582, 0.7523]], "relaxed_in": "r²SCAN", "starting_structure": "a measured one from the Crystallography Open Database"}, "ground_state": {"method": "r²SCAN", "program": "dft", "energy_above_hull_meV_per_atom": 0, "band_gap_eV": 3.7, "magnetic_order": "none"}, "notes_on_the_results": {"notes": ["On 24 k-points, with the screening and the empty bands cut off at 100 eV, G₀W₀'s gap is an unconverged 5.34 eV between the two states that form the edges with the basis correction, but before the bands mix. Extrapolating the mesh, from 12 and 24 points, changes that by 0.00 eV. The DFT code's own correction for the incomplete basis, taken from two further runs on that finer mesh, one without it and one with it and with the program's own choice of bands and screening cutoff, changes it by +0.14 eV. The self-energy's off-diagonal terms, which let the bands mix, are from one more run on that mesh, with more bands, and change the gap by −0.24 eV. An edge lies between the mesh's points, where the correction is interpolated. The numerical error is about ±0.28 eV, mostly from the basis. The basis's share of that error isn't measured for this crystal, but is taken as 40% of the correction, and at least 0.25 eV. That of the mixing is taken as 1% of the gap.", "r²SCAN can mix the empty f levels of La with the d levels, which the off-diagonal terms can undo.", "The weights Z, the gaps between the same states and any remark on the bands' order are for the states before they mix.", "The compact f levels of La converge very slowly with the basis in GW, so where they form a band edge, the gap rests on the DFT code's correction for that basis, and may be off by a few tenths of an eV.", "Spin–orbit coupling changes r²SCAN's gap by under 0.02 eV.", "The quasiparticle equation is linearised, but for the off-diagonal terms' effect, which is the difference between its roots with and without them. The weights Z are from the runs without the basis correction.", "The DFT code gives the quasiparticle levels and their correction for the basis, and our own scripts extrapolate them in k-points and interpolate them onto a denser mesh of k-points."]}, "run_times": {"this_property": ["G₀W₀@r²SCAN quasiparticle energies with their ground state (18 atoms, 12 k-points, 625 bands, 100 eV screening cutoff): 59 s on 4 vCPUs (AMD EPYC).", "G₀W₀@r²SCAN quasiparticle energies with their ground state (18 atoms, 24 k-points, 625 bands, 100 eV screening cutoff): 37 s on 16 vCPUs (AMD EPYC).", "r²SCAN single point with band energies, 2 runs (18 atoms, 48 k-points): 11 s (bands at 3 k-points) and 14 s (bands at 9 k-points) on 4 vCPUs (AMD EPYC).", "G₀W₀@r²SCAN quasiparticle energies without the basis correction, with their ground state (18 atoms, 24 k-points, 625 bands, 100 eV screening cutoff): 1.9 min on 4 vCPUs (Intel Xeon).", "G₀W₀@r²SCAN quasiparticle energies with the basis correction, with their ground state (18 atoms, 24 k-points, 459 bands, 100 eV screening cutoff): 2.1 min on 4 vCPUs (Intel Xeon).", "G₀W₀@r²SCAN quasiparticle energies with the basis correction and off-diagonal terms, with their ground state (18 atoms, 24 k-points, 558 bands, 100 eV screening cutoff): 17 min on 4 vCPUs (Intel Xeon).", "r²SCAN+SOC single point with band energies (18 atoms, 48 k-points, with a search for the band edges over many further k-points): 19 s on 16 vCPUs (AMD EPYC).", "Together these used 1.7 vCPU-hours."]}}